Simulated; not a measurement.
{"formula": "LaBiOS2", "space_group": "P4/nmm", "property": "point defect", "of": {"defect": "S vacancy", "site": ["S", "2c", 0.25, 0.25, 0.8084]}, "method": {"name": "r²SCAN+rVV10 supercell at one k-point, searched from several starting structures in PBEsol, corrected for its size, and set against HSE06's band edges", "program": "VASP 6.6.1, with our DFT code for the band edges and the permittivity, and pydefect 0.10.1 for the correction", "known_error": "Seven anion vacancies' levels were 0.6 eV from measured ones on average; formation energies were 0.5 eV off for Schottky and Frenkel pairs, nearly all in halides, and a like calculation of neutral oxygen vacancies was 0.8 eV off."}, "notes": ["The remaining notes are on the crystal's structure and ground state.", "The ground state's two gaps alone don't show whether spin–orbit coupling has inverted the bands.", "Without spin–orbit coupling, the gap in r²SCAN+rVV10 of a compound of Pb, Bi or Po can be far wider than the real one, as it is in PbTe and Bi₂Te₃.", "With spin–orbit coupling a gap in r²SCAN+rVV10 is usually too narrow, unless the bands are inverted, so it needn't be nearer the real one than the gap without."], "caution": "Some of these results are doubtful; see the notes after them.", "structure": {"origin_choice": 2, "cell": {"a": 4.031, "c": 13.976}, "sites": [["La", "2c", 0.25, 0.25, 0.0895], ["Bi", "2c", 0.25, 0.25, 0.6303], ["O", "2a", 0.75, 0.25, 0], ["S", "2c", 0.25, 0.25, 0.3902], ["S", "2c", 0.25, 0.25, 0.8084]], "relaxed_in": "r²SCAN+rVV10", "starting_structure": "a calculated one from the Materials Project"}, "values": {"stable_charges": null, "transition_levels": null, "formation_energy_with_fermi_level_at_valence_band_top_eV": null, "formation_energy_with_fermi_level_in_mid_gap_eV": null}, "ground_state": {"method": "r²SCAN+rVV10", "program": "our DFT code", "energy_above_hull_meV_per_atom": 0, "magnetic_order": "none"}, "notes_on_the_results": {"notes": ["By its imaginary polar vibration the perfect crystal would distort at 0 K, and these numbers are for the undistorted form.", "Charges from +2 to 0 were calculated, in a supercell of 80 atoms whose images lie 11.4 Å apart. There, at one mean-value k-point, away from Γ, VASP relaxed six defect structures with PBEsol, and then, with r²SCAN+rVV10, the best at each charge that the defect held. A relaxation stops, often at its first step in the second functional, once it is predicted to gain under 4 meV more in the first or 8 meV in the second, and that gain is counted. One that runs out of steps may have up to 50 meV left. The size correction (after Kumagai and Oba) uses a static permittivity taken as 20 to over 200 by axis. In our DFT code's perturbation theory with r²SCAN a polar vibration is imaginary, at 80i cm⁻¹, so the crystal has no static permittivity of its own, and that vibration is taken as real and very soft. Of two sites it is on the one that is lowest at a charge of +2, by 1.15 eV in PBEsol. Its other charges were started only there, and on another site its levels may differ.", "The band edges are HSE06's, by our DFT code, 1.2 eV apart. Aligned by the mean electrostatic potential, HSE06's valence-band top lies 0.20 eV below r²SCAN+rVV10's, and its conduction-band bottom 0.02 eV above r²SCAN+rVV10's, whose gap is 1.02 eV with the supercell's settings. These values leave out spin–orbit coupling, which narrows the ground state's gap by 0.54 eV. Unless it is said below, a deep level stays put while those edges move, so its depth changes by that edge's shift.", "The defect's levels aren't settled, since the perfect crystal itself gains by the distortion that the defect sets off.", "What follows is what came out all the same, and none of it is settled. Started from the distortion around one of the defect's states, the perfect supercell falls by 0.10 eV in PBEsol, and each state's energy may hold a gain of that kind. As the Fermi level rises through the gap, the defect's charge goes from +2 to +1, then 0. (+2/+1) is shallow: no deeper state of its electron was found, and a hydrogen-like model with a calculated band mass of 0.25 free-electron masses binds it by under 0.01 eV. (+1/0) is shallow: no deeper state of its electron was found, and a hydrogen-like model with a calculated band mass of 0.25 free-electron masses binds it by under 0.01 eV.", "At a charge of +2, its nearest Bi (at first 2.49 Å away) moves about 0.6 Å outwards.", "At a charge of 0 it can rearrange, but the best such structure that was found misses being stable by 0.33 eV where it comes nearest: its nearest Bi (at first 2.49 Å away) moves about 0.5 Å inwards.", "Formation energy, not settled: −0.06 eV with the Fermi level in mid-gap (−1.30 eV at the valence-band top and 1.18 eV at the conduction-band bottom), under the conditions of growth that favour the defect most, with a chemical potential, counted from the element at 0 K, of −0.77 eV for S, in equilibrium with elemental Bi and solid La₂O₂S from the Materials Project. Under the conditions that favour it least, it costs 0.65 eV more. Where the energy is below zero, the defect would form until it had moved the Fermi level.", "No run was made at a negative charge, since the search stops where PBEsol shows no level of the defect's own for more electrons, so such a state isn't ruled out.", "The remaining notes are on the crystal's structure and ground state.", "Learned potentials relaxed some other structures of this formula and put them higher, and DFT didn't calculate them, so one may still be lower."]}, "run_times": {"this_property": ["Our DFT code, r²SCAN single point, 2 runs (10 atoms): 9 s (36 k-points) and 12 s (243 k-points) on 4 vCPUs (AMD EPYC).", "Our DFT code, r²SCAN single point with band energies, 6 runs (10 atoms): from 8 s (36 k-points, bands at 7 k-points) to 15 s (36 k-points, bands at 41 k-points) on 4 vCPUs (AMD EPYC), summing to 61 s.", "Our DFT code, HSE06 single point with band energies (10 atoms, 98 k-points, bands at 1 k-point): 63 s on 16 vCPUs (AMD EPYC).", "Our DFT code, r²SCAN DFPT Γ-point phonons, permittivity and Born charges with their ground state (10 atoms, 128 k-points, 1,024-point k-mesh for the density and further k-points of its own for the field's response): 54 s on 16 vCPUs (AMD EPYC).", "pydefect, finite-size charge corrections, 6 runs: 3 to 7 s each on 4 vCPUs, summing to 26 s.", "Its runs, timed or not, include those on the perfect crystal, and any on an element, but not those behind its hull of competing phases."]}}